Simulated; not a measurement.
{"formula": "NiPd3Sb2", "space_group": "Cmc2_1", "property": "Mössbauer parameters", "of": {"nucleus": "121Sb"}, "method": {"name": "r²SCAN", "program": "dft", "known_error": "In our tests its isomer shifts missed 16 measured ones by 0.5 mm/s on average, and its quadrupole couplings missed 83 measured ones of various elements, three of them Sb's, by 10% in the median."}, "notes": ["The parameters are for atoms at rest. Velocities are for the γ ray of 37.13 keV. The coupling is eQVzz, for the ground level's tabulated quadrupole moment Q of −543 mb (Stone, IAEA, INDC(NDS)-0833, 2021). A site's number counts its element's sites in the structure's order.", "The isomer shift is against InSb, from the density at the nucleus by a straight line that is fitted to the measured shifts of 16 sites. In our tests that line put InSb itself at +0.47 mm/s, and not at zero. How well it ranks similar crystals hasn't been tested.", "Spin–orbit coupling is left out, which can move the gradients at and beside Sb. In our tests it moved some heavy elements' by next to nothing, and Bi's in Bi₂Se₃ by over half."], "values": {"sites": {"Sb1": {"isomer_shift_mm_per_s": 1.45, "quadrupole_coupling_mm_per_s": -6.29, "Vzz_1e21_V_per_m2": 14.3, "asymmetry": 0.23, "Vzz_axis": "along a"}, "Sb2": {"isomer_shift_mm_per_s": 1.32, "quadrupole_coupling_mm_per_s": 3.66, "Vzz_1e21_V_per_m2": -8.36, "asymmetry": 0.36, "Vzz_axis": "at 45° to its shortest bond (to Ni)"}}, "mean_isomer_shift_mm_per_s": 1.39}, "structure": {"cell": {"a": 3.538, "b": 17.049, "c": 6.697}, "sites": [["Ni", "4a", 0, 0.1744, 0], ["Pd", "4a", 0, 0.088, 0.3776], ["Pd", "4a", 0, 0.3246, 0.1575], ["Pd", "4a", 0, 0.4537, 0.5589], ["Sb", "4a", 0, 0.0596, 0.7583], ["Sb", "4a", 0, 0.2945, 0.7586]], "relaxed_in": "r²SCAN", "starting_structure": "a calculated one, made by putting other elements into a structure from the Materials Project or the Crystallography Open Database and relaxing it with the learned potential PET-OMat"}, "ground_state": {"method": "r²SCAN", "program": "dft", "energy_above_hull_meV_per_atom": 30, "magnetic_order": "none"}, "notes_on_the_results": {"notes": ["By Löwdin's projections, Sb1's valence shell holds 1.57 s and 3.42 p electrons, of which the p orbital along the axis of Vzz holds 1.05 electrons, and the two across it 1.18 each on average; Sb2's valence shell holds 1.62 s and 3.46 p electrons, of which the p orbital along the axis of Vzz holds 1.21 electrons, and the two across it 1.12 each on average. These counts move charge from anions to cations, so they compare only between sites with like neighbours, and to about 0.03 electron. In our tests an imbalance of under 0.2 electron followed the gradient poorly. In a few test crystals an s electron was worth about −19 mm/s of shift, and a p electron +1."]}, "run_times": {"this_property": ["r²SCAN single point with electric field gradients, 2 runs (12 atoms): 29 s (450 k-points) and 62 s (960 k-points) on 16 vCPUs (Intel Xeon).", "r²SCAN single point (12 atoms, 450 k-points): 33 s on 16 vCPUs (AMD EPYC).", "Together these used 33 vCPU-minutes."]}}